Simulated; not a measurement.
{"material": "amorphous Ga₀.₇Al₀.₃O₀.₉₁N₀.₃₉ on InAlAs₂", "family": "amorphous insulators on silicon, germanium and other cubic channels", "design": {"channel": "InAlAs2", "host": "Ga", "guest": "Al", "share": 0.3, "nitrogen": 0.3}, "what": "one periodic stack of amorphous Ga₀.₇Al₀.₃O₀.₉₁N₀.₃₉ and InAlAs₂(001), with two interfaces", "formula": "Al47Ga54In24As40N33O78", "method": "A stack is periodic, with two abrupt interfaces on InAlAs₂(001), and has no native oxide, interlayer, hydrogen or fixed charge. Both of the channel's faces end in Al and In. The insulator has just enough extra anions to take the electrons of the faces' cut bonds. The channel is an unstrained, ordered cell of eight atoms, and not a random alloy. The insulator was melted and quenched between the faces by the learned potential PET-MAD, with every mass set to 25 u, under restraints that keep the channel whole, its back bonds free of anions, the anions apart and the film unpolarised. Then r²SCAN relaxed it for up to about eight steps at one k-point, with the channel's inner planes held, and lined up the two sides by the potentials at their atoms. The insulator's edges are medians over 6 cells of the glass alone, which PET-MAD quenched and r²SCAN relaxed. They are from PBE0 with 1/ε∞ of exact exchange, in one snapshot of PET-MAD's zero-point and 300 K vibrations. The channel's edges are HSE06's at r²SCAN's lattice, with the valence edge raised as spin–orbit coupling raises r²SCAN's. The code is our DFT code, but for the channel's lattice and spin–orbit shift and the glass's ε∞, which are VASP's.", "check_against_measurements": {"summary": "This method failed its check, against internal photoemission from one group on 12 channels and photoemission from seven groups on silicon. Between channels, a change in the insulator's conduction edge over the channel's valence edge was 0.68 eV off (root mean square), where 0.5 was allowed and predicting no change gives 0.70. A change of insulator was 0.69 eV off for electrons, against 0.64, and 0.87 for holes, against 0.92. Without silica, both were about twice as far off as predicting no change. Against internal photoemission, the conduction edges of insulators other than silica lay 0.5 eV too low on silicon, on average, and 0.5 eV too high on germanium. Barriers for holes were 0.7 eV too high on average, and Al₂O₃'s and HfO₂'s on silicon 0.9 to 2.3 eV too high. Nine of the alloy channels weren't compared, SiGe among them. The channel's gap, which the barrier for electrons subtracts, is unchecked, as are the density, the permittivity and the bonds.", "properties": {}}, "caveats": ["The potential feels no long-range field, and it sets where the ions near the interface end up, and so the interface's dipole. Melting eight pairs again in r²SCAN moved their mean barriers by up to 0.7 eV, and the standard errors leave that out.", "A stack has a gap if r²SCAN gives it over 0.3 eV at its one k-point. The others are averaged in, and the mean is unsound if they are the majority.", "By our own rule, a cell is partly crystallised if its cations' strongest Bragg peak is over half a perfect crystal's. Glassy ones have 0.15 to 0.4 of it, and some lie between.", "The hybrid's gaps of these glasses can miss those of real films by about 2 eV either way. Silica's is 9.9 eV against a measured 8.9 (Afanas'ev and Stesmans, 2000)."], "this_stack": {"electron_barrier_ev": 0.324, "hole_barrier_ev": 2.345, "r2scan_gap_at_one_k_point_ev": 1.417}, "mean_of_all_stacks": {"electron_barrier_ev": 0.018, "hole_barrier_ev": 2.652, "percent_with_a_gap": 100.0}, "partly_crystallised": false, "strongest_bragg_peak_of_the_cations": 0.149, "mean_atom_of_the_channel_faces": {"bonds_to_insulator_anions": 2.125, "bonds_to_insulator_cations": 0.5, "bonds_along_the_face": 0.0, "share_with_under_four_bonds": 0.062}, "largest_force_left_ev_angstrom": 0.062, "quench_ps": 14.1, "structure_from_learned_potential": {"lattice_angstrom": [[11.771, 0.0, 0.0], [0.0, 11.771, 0.0], [0.0, 0.0, 34.388]], "sites_fractional": [["Al", 0.9768, 0.9961, 0.4396], ["In", 0.2655, 0.2846, 0.4385], ["Al", 0.0103, 0.5174, 0.4161], ["In", 0.2262, 0.747, 0.4189], ["Al", 0.4947, 0.0095, 0.4426], ["In", 0.7967, 0.3157, 0.4199], ["Al", 0.4674, 0.5176, 0.4264], ["In", 0.7755, 0.7604, 0.4256], ["As", 0.1198, 0.3644, 0.3845], ["As", 0.3951, 0.1418, 0.3945], ["As", 0.1026, 0.8928, 0.384], ["As", 0.3845, 0.6426, 0.3793], ["As", 0.61, 0.3948, 0.3875], ["As", 0.8926, 0.1345, 0.3885], ["As", 0.6139, 0.8856, 0.3933], ["As", 0.8904, 0.6392, 0.377], ["Al", 0.0032, 0.2465, 0.3419], ["In", 0.2589, 0.0101, 0.3461], ["Al", 0.0101, 0.7612, 0.3391], ["In", 0.2503, 0.4986, 0.3422], ["Al", 0.5049, 0.2558, 0.3449], ["In", 0.7511, 0.0068, 0.3459], ["Al", 0.5107, 0.7632, 0.3426], ["In", 0.7502, 0.5056, 0.3409], ["As", 0.1142, 0.125, 0.2995], ["As", 0.3858, 0.375, 0.2995], ["As", 0.1142, 0.625, 0.2995], ["As", 0.3858, 0.875, 0.2995], ["As", 0.6142, 0.125, 0.2995], ["As", 0.8858, 0.375, 0.2995], ["As", 0.6142, 0.625, 0.2995], ["As", 0.8858, 0.875, 0.2995], ["Al", 0.0, 0.0, 0.2567], ["In", 0.25, 0.25, 0.2567], ["Al", 0.0, 0.5, 0.2567], ["In", 0.25, 0.75, 0.2567], ["Al", 0.5, 0.0, 0.2567], ["In", 0.75, 0.25, 0.2567], ["Al", 0.5, 0.5, 0.2567], ["In", 0.75, 0.75, 0.2567], ["As", 0.1142, 0.375, 0.2139], ["As", 0.3858, 0.125, 0.2139], ["As", 0.1142, 0.875, 0.2139], ["As", 0.3858, 0.625, 0.2139], ["As", 0.6142, 0.375, 0.2139], ["As", 0.8858, 0.125, 0.2139], ["As", 0.6142, 0.875, 0.2139], ["As", 0.8858, 0.625, 0.2139], ["Al", 0.0, 0.25, 0.1711], ["In", 0.25, 0.0, 0.1711], ["Al", 0.0, 0.75, 0.1711], ["In", 0.25, 0.5, 0.1711], ["Al", 0.5, 0.25, 0.1711], ["In", 0.75, 0.0, 0.1711], ["Al", 0.5, 0.75, 0.1711], ["In", 0.75, 0.5, 0.1711], ["As", 0.1142, 0.125, 0.1284], ["As", 0.3858, 0.375, 0.1284], ["As", 0.1142, 0.625, 0.1284], ["As", 0.3858, 0.875, 0.1284], ["As", 0.6142, 0.125, 0.1284], ["As", 0.8858, 0.375, 0.1284], ["As", 0.6142, 0.625, 0.1284], ["As", 0.8858, 0.875, 0.1284], ["Al", 0.0047, 0.9981, 0.088], ["In", 0.254, 0.25, 0.0824], ["Al", 0.9986, 0.5017, 0.0841], ["In", 0.2565, 0.7433, 0.0842], ["Al", 0.5036, 0.9995, 0.0859], ["In", 0.7537, 0.2483, 0.0865], ["Al", 0.4988, 0.4955, 0.0857], ["In", 0.7512, 0.7478, 0.0844], ["As", 0.0995, 0.3624, 0.0406], ["As", 0.4096, 0.1299, 0.04], ["As", 0.131, 0.8907, 0.0468], ["As", 0.384, 0.6088, 0.0403], ["As", 0.6215, 0.375, 0.0449], ["As", 0.8852, 0.1129, 0.0453], ["As", 0.5948, 0.862, 0.0416], ["As", 0.9019, 0.6413, 0.0386], ["Al", 0.0128, 0.1982, 0.9973], ["In", 0.2882, 0.987, 0.0011], ["Al", 0.0159, 0.7983, 0.9976], ["In", 0.2154, 0.508, 0.9992], ["Al", 0.5429, 0.2397, 0.9956], ["In", 0.7685, 0.9556, 0.0105], ["Al", 0.4816, 0.7344, 0.9894], ["In", 0.7326, 0.5305, 0.0075], ["Ga", 0.4344, 0.3326, 0.5683], ["O", 0.1937, 0.2876, 0.7379], ["O", 0.38, 0.0858, 0.5403], ["O", 0.909, 0.4821, 0.668], ["Ga", 0.6541, 0.303, 0.7209], ["Ga", 0.7979, 0.7658, 0.7905], ["Al", 0.6922, 0.4994, 0.7776], ["N", 0.1593, 0.876, 0.6003], ["N", 0.1265, 0.3466, 0.6564], ["N", 0.9373, 0.7988, 0.8956], ["O", 0.5045, 0.9836, 0.7822], ["O", 0.7268, 0.6422, 0.9053], ["Al", 0.858, 0.1471, 0.7215], ["O", 0.3484, 0.5142, 0.5408], ["O", 0.1287, 0.1518, 0.8089], ["Ga", 0.8402, 0.1834, 0.5029], ["N", 0.984, 0.2852, 0.8711], ["Ga", 0.4366, 0.449, 0.4989], ["Ga", 0.7991, 0.3621, 0.5658], ["Ga", 0.3536, 0.9957, 0.8052], ["Ga", 0.9141, 0.421, 0.7177], ["O", 0.9114, 0.2683, 0.697], ["O", 0.3088, 0.6121, 0.802], ["Al", 0.6777, 0.017, 0.6999], ["O", 0.5169, 0.5669, 0.4727], ["Al", 0.3902, 0.7308, 0.8045], ["Ga", 0.924, 0.5643, 0.5728], ["O", 0.5219, 0.2604, 0.7504], ["O", 0.2432, 0.1222, 0.623], ["N", 0.5328, 0.9712, 0.8917], ["O", 0.9809, 0.8598, 0.5362], ["Ga", 0.5038, 0.8629, 0.7393], ["Ga", 0.248, 0.3711, 0.6995], ["Ga", 0.4728, 0.5906, 0.7302], ["N", 0.1386, 0.6255, 0.6635], ["O", 0.7415, 0.2271, 0.5437], ["O", 0.3069, 0.8567, 0.785], ["Ga", 0.7503, 0.4811, 0.9073], ["N", 0.3476, 0.4422, 0.4521], ["Ga", 0.254, 0.4885, 0.9151], ["N", 0.4165, 0.9481, 0.6155], ["N", 0.3082, 0.0329, 0.8539], ["Al", 0.2517, 0.0164, 0.4809], ["Al", 0.6088, 0.9403, 0.5176], ["O", 0.7446, 0.8884, 0.5198], ["O", 0.1039, 0.0271, 0.8963], ["O", 0.6379, 0.7586, 0.617], ["O", 0.812, 0.685, 0.5579], ["Al", 0.1606, 0.834, 0.7836], ["O", 0.8315, 0.0281, 0.6908], ["N", 0.9161, 0.0538, 0.4896], ["N", 0.0891, 0.5121, 0.8242], ["Ga", 0.2281, 0.5476, 0.4714], ["O", 0.7062, 0.1564, 0.7244], ["O", 0.5688, 0.626, 0.5504], ["O", 0.7684, 0.4355, 0.9585], ["Ga", 0.0639, 0.4928, 0.6396], ["N", 0.7586, 0.4931, 0.5985], ["O", 0.3373, 0.1178, 0.7701], ["Ga", 0.7827, 0.4134, 0.6438], ["O", 0.2907, 0.8196, 0.9059], ["O", 0.8663, 0.2993, 0.6162], ["Ga", 0.5987, 0.6804, 0.4992], ["Al", 0.3574, 0.8095, 0.5035], ["O", 0.4507, 0.2263, 0.8899], ["O", 0.9123, 0.8921, 0.9783], ["O", 0.6287, 0.9896, 0.6519], ["N", 0.5927, 0.6389, 0.6951], ["O", 0.7101, 0.8738, 0.9452], ["N", 0.0234, 0.864, 0.6748], ["O", 0.1115, 0.0238, 0.4618], ["Ga", 0.6523, 0.0245, 0.924], ["Ga", 0.0392, 0.3206, 0.9227], ["O", 0.0099, 0.0941, 0.6353], ["Al", 0.1307, 0.0419, 0.6076], ["Ga", 0.249, 0.4862, 0.8247], ["N", 0.6438, 0.1661, 0.9551], ["O", 0.7267, 0.8999, 0.824], ["O", 0.1763, 0.2321, 0.9075], ["Ga", 0.4062, 0.0743, 0.8939], ["O", 0.4937, 0.2159, 0.6036], ["Ga", 0.5238, 0.7237, 0.6555], ["O", 0.1155, 0.7471, 0.9666], ["Ga", 0.2975, 0.6049, 0.6592], ["O", 0.316, 0.0493, 0.9398], ["O", 0.5087, 0.0559, 0.7071], ["N", 0.9073, 0.4458, 0.4493], ["N", 0.1451, 0.4493, 0.502], ["O", 0.3594, 0.7576, 0.5532], ["O", 0.226, 0.1704, 0.4907], ["O", 0.2313, 0.897, 0.513], ["Ga", 0.9852, 0.4242, 0.8487], ["Ga", 0.2463, 0.2748, 0.6265], ["O", 0.9215, 0.1343, 0.7646], ["O", 0.6254, 0.6626, 0.984], ["Ga", 0.8143, 0.5353, 0.4842], ["Ga", 0.3207, 0.833, 0.5998], ["Ga", 0.6698, 0.9157, 0.6073], ["O", 0.3698, 0.9447, 0.4613], ["N", 0.7371, 0.6638, 0.4748], ["Ga", 0.8912, 0.8061, 0.5773], ["Al", 0.4772, 0.1159, 0.7517], ["N", 0.9139, 0.7079, 0.8222], ["Ga", 0.7961, 0.0423, 0.8432], ["Ga", 0.5756, 0.9041, 0.8376], ["O", 0.8922, 0.5121, 0.8833], ["Al", 0.2535, 0.7481, 0.9509], ["O", 0.4862, 0.3321, 0.9617], ["O", 0.1309, 0.4407, 0.9426], ["Ga", 0.61, 0.2202, 0.5048], ["Ga", 0.978, 0.847, 0.8463], ["N", 0.8753, 0.4625, 0.5291], ["Ga", 0.4612, 0.0673, 0.5843], ["O", 0.6977, 0.648, 0.7748], ["Ga", 0.9969, 0.4055, 0.4962], ["O", 0.4712, 0.7239, 0.7612], ["Ga", 0.5039, 0.3352, 0.6414], ["N", 0.3257, 0.3389, 0.8059], ["Al", 0.8765, 0.9084, 0.5006], ["O", 0.1235, 0.6007, 0.4339], ["Ga", 0.9925, 0.8199, 0.7252], ["Ga", 0.923, 0.966, 0.6534], ["O", 0.1329, 0.8435, 0.8353], ["Ga", 0.1496, 0.6023, 0.7205], ["O", 0.9702, 0.7034, 0.6065], ["Ga", 0.185, 0.4425, 0.5541], ["Al", 0.6842, 0.3075, 0.8423], ["O", 0.6414, 0.3489, 0.6691], ["N", 0.3894, 0.6837, 0.6249], ["O", 0.5408, 0.4795, 0.7636], ["Al", 0.0586, 0.1181, 0.5034], ["Ga", 0.0227, 0.6151, 0.79], ["O", 0.3495, 0.8159, 0.9843], ["O", 0.797, 0.0261, 0.8991], ["Al", 0.6546, 0.7303, 0.939], ["Ga", 0.0959, 0.1725, 0.8629], ["Al", 0.5589, 0.2779, 0.922], ["N", 0.8491, 0.774, 0.7393], ["Ga", 0.872, 0.6668, 0.876], ["O", 0.3619, 0.3131, 0.6651], ["Ga", 0.6877, 0.631, 0.5854], ["Ga", 0.2092, 0.924, 0.8743], ["Ga", 0.4223, 0.6172, 0.5729], ["O", 0.5362, 0.3362, 0.8303], ["O", 0.8305, 0.9195, 0.6088], ["O", 0.9452, 0.9998, 0.8308], ["Al", 0.47, 0.362, 0.7849], ["N", 0.9343, 0.2519, 0.9566], ["O", 0.5983, 0.9912, 0.5663], ["N", 0.5056, 0.3241, 0.5203], ["O", 0.9869, 0.2522, 0.5064], ["N", 0.1151, 0.0702, 0.5526], ["O", 0.1292, 0.1154, 0.9817], ["O", 0.9038, 0.8655, 0.4515], ["O", 0.7595, 0.4158, 0.7378], ["O", 0.5761, 0.0584, 0.4851], ["O", 0.4437, 0.8366, 0.6896], ["Ga", 0.4659, 0.9739, 0.6635], ["N", 0.1026, 0.7174, 0.7548], ["Al", 0.0192, 0.0589, 0.7888], ["O", 0.2949, 0.6992, 0.4743], ["O", 0.7285, 0.2431, 0.4703], ["Ga", 0.7822, 0.2725, 0.9434], ["Al", 0.4434, 0.8265, 0.8952], ["Ga", 0.8639, 0.8996, 0.9259], ["O", 0.5066, 0.7544, 0.9348], ["Al", 0.1786, 0.106, 0.934], ["N", 0.3118, 0.5339, 0.7095], ["O", 0.6524, 0.8861, 0.7263], ["O", 0.7421, 0.4252, 0.8175], ["N", 0.4706, 0.7899, 0.8447], ["Al", 0.4008, 0.3304, 0.8555], ["Ga", 0.0825, 0.767, 0.6375], ["O", 0.2903, 0.6008, 0.9507], ["O", 0.5192, 0.8221, 0.5012], ["Ga", 0.7096, 0.7235, 0.7205], ["Ga", 0.2498, 0.1671, 0.5479], ["Al", 0.1222, 0.9091, 0.5477], ["O", 0.0704, 0.9387, 0.764], ["N", 0.0646, 0.4941, 0.5859], ["O", 0.4761, 0.4456, 0.6047], ["N", 0.3296, 0.4566, 0.8727], ["Ga", 0.9893, 0.2507, 0.6481], ["N", 0.6875, 0.3359, 0.8965], ["O", 0.0201, 0.5105, 0.7416], ["Al", 0.238, 0.2311, 0.7809], ["O", 0.7145, 0.1649, 0.8323], ["N", 0.2703, 0.3113, 0.5728]]}, "structure_after_r2scan": {"lattice_angstrom": [[11.771, 0.0, 0.0], [0.0, 11.771, 0.0], [0.0, 0.0, 34.388]], "sites_fractional": [["Al", 0.9672, 0.9836, 0.4391], ["In", 0.2563, 0.2746, 0.4383], ["Al", 0.0003, 0.5104, 0.416], ["In", 0.2169, 0.7394, 0.4195], ["Al", 0.4834, 0.0035, 0.4406], ["In", 0.7879, 0.3071, 0.4197], ["Al", 0.4575, 0.5103, 0.4265], ["In", 0.7634, 0.7501, 0.4252], ["As", 0.1138, 0.3595, 0.3846], ["As", 0.3901, 0.1391, 0.3931], ["As", 0.0973, 0.8876, 0.3842], ["As", 0.378, 0.6399, 0.38], ["As", 0.6029, 0.3892, 0.3881], ["As", 0.8889, 0.1294, 0.3886], ["As", 0.6068, 0.8801, 0.3928], ["As", 0.8834, 0.6341, 0.3767], ["Al", 0.9987, 0.2428, 0.3417], ["In", 0.2546, 0.006, 0.3465], ["Al", 0.005, 0.7563, 0.3393], ["In", 0.2465, 0.4944, 0.3426], ["Al", 0.5015, 0.2531, 0.3444], ["In", 0.7472, 0.0021, 0.3462], ["Al", 0.5057, 0.7584, 0.3425], ["In", 0.744, 0.4992, 0.3411], ["As", 0.1142, 0.125, 0.2995], ["As", 0.3858, 0.375, 0.2995], ["As", 0.1142, 0.625, 0.2995], ["As", 0.3858, 0.875, 0.2995], ["As", 0.6142, 0.125, 0.2995], ["As", 0.8858, 0.375, 0.2995], ["As", 0.6142, 0.625, 0.2995], ["As", 0.8858, 0.875, 0.2995], ["Al", 0.0, 0.0, 0.2567], ["In", 0.25, 0.25, 0.2567], ["Al", 0.0, 0.5, 0.2567], ["In", 0.25, 0.75, 0.2567], ["Al", 0.5, 0.0, 0.2567], ["In", 0.75, 0.25, 0.2567], ["Al", 0.5, 0.5, 0.2567], ["In", 0.75, 0.75, 0.2567], ["As", 0.1142, 0.375, 0.2139], ["As", 0.3858, 0.125, 0.2139], ["As", 0.1142, 0.875, 0.2139], ["As", 0.3858, 0.625, 0.2139], ["As", 0.6142, 0.375, 0.2139], ["As", 0.8858, 0.125, 0.2139], ["As", 0.6142, 0.875, 0.2139], ["As", 0.8858, 0.625, 0.2139], ["Al", 0.0, 0.25, 0.1711], ["In", 0.25, 0.0, 0.1711], ["Al", 0.0, 0.75, 0.1711], ["In", 0.25, 0.5, 0.1711], ["Al", 0.5, 0.25, 0.1711], ["In", 0.75, 0.0, 0.1711], ["Al", 0.5, 0.75, 0.1711], ["In", 0.75, 0.5, 0.1711], ["As", 0.1142, 0.125, 0.1284], ["As", 0.3858, 0.375, 0.1284], ["As", 0.1142, 0.625, 0.1284], ["As", 0.3858, 0.875, 0.1284], ["As", 0.6142, 0.125, 0.1284], ["As", 0.8858, 0.375, 0.1284], ["As", 0.6142, 0.625, 0.1284], ["As", 0.8858, 0.875, 0.1284], ["Al", 0.0063, 0.9959, 0.0879], ["In", 0.2536, 0.2489, 0.0827], ["Al", 0.9988, 0.4997, 0.0837], ["In", 0.2566, 0.7416, 0.0846], ["Al", 0.5042, 0.9973, 0.0853], ["In", 0.7525, 0.2493, 0.087], ["Al", 0.4994, 0.4939, 0.0853], ["In", 0.7524, 0.7454, 0.0843], ["As", 0.0946, 0.3538, 0.0401], ["As", 0.4055, 0.1253, 0.0394], ["As", 0.1278, 0.8841, 0.0459], ["As", 0.3803, 0.6042, 0.04], ["As", 0.6175, 0.3685, 0.0439], ["As", 0.8839, 0.1119, 0.0464], ["As", 0.5928, 0.8556, 0.0411], ["As", 0.899, 0.6365, 0.0374], ["Al", 0.0069, 0.1881, 0.996], ["In", 0.2838, 0.9796, 0.0007], ["Al", 0.009, 0.7938, 0.9968], ["In", 0.2131, 0.4983, 0.0002], ["Al", 0.5385, 0.2311, 0.9949], ["In", 0.7655, 0.9566, 0.0124], ["Al", 0.476, 0.7247, 0.9885], ["In", 0.7301, 0.5219, 0.0062], ["Ga", 0.4219, 0.3176, 0.5671], ["O", 0.1819, 0.2724, 0.7371], ["O", 0.3705, 0.0737, 0.5394], ["O", 0.8976, 0.4659, 0.6674], ["Ga", 0.6414, 0.2882, 0.72], ["Ga", 0.7879, 0.7505, 0.7903], ["Al", 0.6812, 0.4834, 0.7768], ["N", 0.1467, 0.8605, 0.5996], ["N", 0.1152, 0.3307, 0.6557], ["N", 0.9274, 0.7847, 0.8954], ["O", 0.4916, 0.9698, 0.7791], ["O", 0.7169, 0.6274, 0.904], ["Al", 0.8449, 0.1308, 0.7205], ["O", 0.3357, 0.4978, 0.5408], ["O", 0.1168, 0.136, 0.8078], ["Ga", 0.8276, 0.1696, 0.502], ["N", 0.974, 0.2694, 0.8699], ["Ga", 0.4246, 0.4383, 0.4984], ["Ga", 0.7882, 0.3471, 0.5652], ["Ga", 0.3437, 0.9807, 0.8039], ["Ga", 0.9025, 0.4044, 0.7171], ["O", 0.9003, 0.2519, 0.6963], ["O", 0.2959, 0.5985, 0.8014], ["Al", 0.663, 0.0033, 0.6983], ["O", 0.5064, 0.5566, 0.473], ["Al", 0.3787, 0.7163, 0.8039], ["Ga", 0.9097, 0.5482, 0.5727], ["O", 0.5095, 0.2457, 0.7493], ["O", 0.2316, 0.105, 0.624], ["N", 0.5245, 0.9571, 0.891], ["O", 0.9691, 0.8459, 0.535], ["Ga", 0.4905, 0.8478, 0.7389], ["Ga", 0.2367, 0.3557, 0.6989], ["Ga", 0.4604, 0.5748, 0.73], ["N", 0.1253, 0.6091, 0.6629], ["O", 0.7285, 0.2141, 0.5427], ["O", 0.2955, 0.8418, 0.7837], ["Ga", 0.7408, 0.4662, 0.9064], ["N", 0.3375, 0.433, 0.4511], ["Ga", 0.2443, 0.4776, 0.9147], ["N", 0.406, 0.9306, 0.6139], ["N", 0.2997, 0.0191, 0.8526], ["Al", 0.242, 0.0031, 0.4799], ["Al", 0.5943, 0.9283, 0.5161], ["O", 0.7294, 0.8741, 0.516], ["O", 0.0956, 0.0139, 0.8952], ["O", 0.6241, 0.7438, 0.6172], ["O", 0.7965, 0.672, 0.5574], ["Al", 0.1489, 0.8195, 0.7826], ["O", 0.8175, 0.0129, 0.6894], ["N", 0.9037, 0.0407, 0.4886], ["N", 0.0788, 0.4962, 0.8236], ["Ga", 0.2162, 0.535, 0.4708], ["O", 0.6937, 0.1418, 0.7229], ["O", 0.5559, 0.6121, 0.5507], ["O", 0.7619, 0.4226, 0.9575], ["Ga", 0.0515, 0.476, 0.6388], ["N", 0.7487, 0.4794, 0.5979], ["O", 0.3242, 0.1028, 0.7686], ["Ga", 0.7709, 0.3985, 0.6433], ["O", 0.2819, 0.8066, 0.9047], ["O", 0.8552, 0.2849, 0.6153], ["Ga", 0.5878, 0.6695, 0.4998], ["Al", 0.3445, 0.7886, 0.5057], ["O", 0.4415, 0.2122, 0.8897], ["O", 0.9026, 0.8868, 0.9782], ["O", 0.6153, 0.9753, 0.6503], ["N", 0.5791, 0.6236, 0.6946], ["O", 0.7005, 0.8576, 0.9426], ["N", 0.0086, 0.8474, 0.674], ["O", 0.0996, 0.007, 0.4631], ["Ga", 0.6442, 0.0096, 0.9241], ["Ga", 0.0322, 0.3071, 0.9213], ["O", 0.9968, 0.0781, 0.6342], ["Al", 0.1198, 0.026, 0.6074], ["Ga", 0.2389, 0.4711, 0.8243], ["N", 0.6366, 0.1532, 0.9546], ["O", 0.7162, 0.8849, 0.8232], ["O", 0.1684, 0.2183, 0.9056], ["Ga", 0.3973, 0.0599, 0.8929], ["O", 0.4823, 0.2014, 0.6026], ["Ga", 0.5099, 0.7101, 0.6557], ["O", 0.1077, 0.7491, 0.9644], ["Ga", 0.2846, 0.5899, 0.6596], ["O", 0.3077, 0.036, 0.9386], ["O", 0.4963, 0.0465, 0.7045], ["N", 0.8976, 0.4366, 0.4487], ["N", 0.134, 0.4344, 0.5011], ["O", 0.3435, 0.7359, 0.5541], ["O", 0.2148, 0.1573, 0.4898], ["O", 0.2254, 0.884, 0.5129], ["Ga", 0.9741, 0.4087, 0.848], ["Ga", 0.2349, 0.2574, 0.626], ["O", 0.9081, 0.118, 0.7636], ["O", 0.6184, 0.6508, 0.983], ["Ga", 0.802, 0.5234, 0.4836], ["Ga", 0.3077, 0.8153, 0.6], ["Ga", 0.6569, 0.9001, 0.6063], ["O", 0.3575, 0.9405, 0.4568], ["N", 0.7243, 0.6514, 0.474], ["Ga", 0.8797, 0.7908, 0.5761], ["Al", 0.463, 0.1012, 0.7496], ["N", 0.9046, 0.694, 0.8219], ["Ga", 0.7864, 0.0277, 0.8432], ["Ga", 0.5673, 0.8893, 0.8385], ["O", 0.881, 0.4975, 0.8815], ["Al", 0.2464, 0.7399, 0.9506], ["O", 0.481, 0.3217, 0.9607], ["O", 0.1223, 0.4267, 0.9415], ["Ga", 0.5984, 0.2085, 0.5038], ["Ga", 0.9684, 0.8332, 0.8463], ["N", 0.8625, 0.4486, 0.5284], ["Ga", 0.4507, 0.0519, 0.5834], ["O", 0.6877, 0.632, 0.7746], ["Ga", 0.985, 0.3919, 0.4955], ["O", 0.4606, 0.7085, 0.7608], ["Ga", 0.4924, 0.32, 0.6403], ["N", 0.3143, 0.3236, 0.8056], ["Al", 0.8642, 0.8948, 0.4993], ["O", 0.1128, 0.5932, 0.4341], ["Ga", 0.9794, 0.8062, 0.725], ["Ga", 0.9093, 0.9505, 0.6524], ["O", 0.1226, 0.8306, 0.8343], ["Ga", 0.1344, 0.5862, 0.72], ["O", 0.9591, 0.6872, 0.6047], ["Ga", 0.173, 0.4268, 0.5534], ["Al", 0.6737, 0.2915, 0.8416], ["O", 0.6302, 0.3334, 0.6679], ["N", 0.3764, 0.6675, 0.6253], ["O", 0.5292, 0.464, 0.7632], ["Al", 0.0462, 0.1039, 0.5031], ["Ga", 0.0125, 0.6013, 0.7905], ["O", 0.3449, 0.8078, 0.983], ["O", 0.7884, 0.0124, 0.8986], ["Al", 0.6454, 0.7158, 0.9377], ["Ga", 0.0858, 0.157, 0.8619], ["Al", 0.5512, 0.2642, 0.9212], ["N", 0.8354, 0.7613, 0.7387], ["Ga", 0.8625, 0.6527, 0.8758], ["O", 0.3504, 0.3, 0.6641], ["Ga", 0.6746, 0.6165, 0.5858], ["Ga", 0.2003, 0.9106, 0.8733], ["Ga", 0.4106, 0.5971, 0.5742], ["O", 0.5253, 0.32, 0.8296], ["O", 0.8179, 0.9028, 0.6079], ["O", 0.9342, 0.9847, 0.8298], ["Al", 0.4585, 0.3459, 0.7846], ["N", 0.9276, 0.2376, 0.955], ["O", 0.5876, 0.9766, 0.5651], ["N", 0.493, 0.3119, 0.5191], ["O", 0.9743, 0.2384, 0.5056], ["N", 0.1052, 0.0552, 0.5521], ["O", 0.123, 0.1054, 0.9807], ["O", 0.8941, 0.8531, 0.4502], ["O", 0.747, 0.401, 0.7363], ["O", 0.5633, 0.0478, 0.484], ["O", 0.4283, 0.824, 0.6892], ["Ga", 0.4522, 0.9597, 0.6623], ["N", 0.0893, 0.7023, 0.7541], ["Al", 0.0069, 0.0438, 0.7878], ["O", 0.2836, 0.6847, 0.4746], ["O", 0.7171, 0.2306, 0.469], ["Ga", 0.7756, 0.259, 0.9424], ["Al", 0.4335, 0.8124, 0.8946], ["Ga", 0.8539, 0.8854, 0.9259], ["O", 0.4975, 0.7397, 0.9336], ["Al", 0.1705, 0.0935, 0.933], ["N", 0.2994, 0.5186, 0.7094], ["O", 0.6379, 0.8709, 0.7239], ["O", 0.7327, 0.4065, 0.8157], ["N", 0.4593, 0.778, 0.8436], ["Al", 0.3895, 0.316, 0.8554], ["Ga", 0.0687, 0.7504, 0.6369], ["O", 0.2784, 0.5913, 0.95], ["O", 0.5025, 0.8095, 0.5017], ["Ga", 0.695, 0.7088, 0.7209], ["Ga", 0.239, 0.1529, 0.5466], ["Al", 0.1116, 0.8947, 0.5467], ["O", 0.0578, 0.9236, 0.7628], ["N", 0.0515, 0.4776, 0.5851], ["O", 0.4643, 0.4318, 0.6037], ["N", 0.3196, 0.4431, 0.8723], ["Ga", 0.9778, 0.2348, 0.6474], ["N", 0.6796, 0.3207, 0.8955], ["O", 0.0075, 0.4944, 0.741], ["Al", 0.2262, 0.216, 0.7803], ["O", 0.7023, 0.1481, 0.8318], ["N", 0.258, 0.2954, 0.5724]]}, "definitions": "The barrier for holes is the channel's valence edge less the insulator's, and that for electrons is the insulator's conduction edge less the channel's. By our own rule, the glass's valence edge passes over one filled level for every 20 anions, which in oxides usually puts it 0.2 to 0.7 eV under the highest, and with nitrogen can put it further. Its conduction edge passes over up to as many empty levels that are spread over fewer than ten atoms.", "run_times": ["r²SCAN and HSE06 on the channel's crystal in our DFT code (8 atoms): 322 s on 16 vCPUs (Intel Xeon).", "melt, quench and vibrations of the glass with PET-MAD, 6 runs (129 atoms): 3,050 to 4,004 s each on 4 vCPUs (AMD EPYC).", "r²SCAN relaxation of the glass in our DFT code, 6 runs (129 atoms): 147 to 541 s each on 16 vCPUs (AMD EPYC, Intel Xeon).", "levels of the glass in our DFT code, once with HSE06 and twice with dielectric-dependent PBE0, 6 runs (129 atoms): 323 to 1,130 s each on 16 vCPUs (AMD EPYC, Intel Xeon).", "melt and quench of the insulator on the channel with PET-MAD, 10 runs (276 atoms): 1,274 to 2,020 s each on 16 vCPUs (AMD EPYC).", "r²SCAN relaxation of the stack in our DFT code, 10 runs (276 atoms): 225 to 588 s each on 16 vCPUs (AMD EPYC, Intel Xeon)."]}